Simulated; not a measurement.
{"formula": "InAs", "space_group": "F-43m", "property": "point defect", "of": {"defect": "Be on In's site"}, "method": {"name": "HSE06 supercell at one k-point, with the atoms relaxed from where r²SCAN+rVV10 left them after a search in PBEsol, and corrected for its size, with r²SCAN+rVV10's changes of energy in a larger supercell of 128 atoms", "program": "VASP 6.6.1, with our DFT code for the band gap and the permittivities, and pydefect 0.10.1 for the correction", "known_error": "Only two deep acceptors' levels were checked, which were 0.06 and 0.13 eV deeper than measured; those tests had no larger supercell and no relaxation in the hybrid. This method failed a later check on impurities in Ge, which was that check's only host with a gap under 1 eV. It missed 9 of 19 measured levels, and we allowed at most a fifth. With each missed one put at a band edge, it was off by 31% of the gap on average, and a guess of mid-gap by 24%. That leaves out 11 more, which it hadn't settled or hadn't been run for."}, "notes": ["Only the nearest neighbours are listed, so longer bonds may be left out.", "A shallow level's depth isn't the hybrid's own, since the model takes its mass and permittivity from the study in r²SCAN."], "caution": "Some of these results are doubtful; see the notes after them.", "structure": {"cell": {"a": 6.082}, "sites": [["In", "4a", 0, 0, 0], ["As", "4c", 0.25, 0.25, 0.25]], "relaxed_in": "r²SCAN+rVV10", "starting_structure": "a measured one from the Crystallography Open Database"}, "values": {"host_band_gap_eV": 0.43, "stable_charges": [0, -1], "transition_levels": [{"charges": "0/-1", "above_valence_band_eV": 0.02, "below_conduction_band_eV": 0.4, "kind": "shallow acceptor"}]}, "ground_state": {"method": "r²SCAN+rVV10", "program": "our DFT code", "energy_above_hull_meV_per_atom": 0, "magnetic_order": "none"}, "notes_on_the_results": {"notes": ["Charges from +1 to −1 were calculated, in a supercell of 54 atoms whose images lie 12.9 Å apart. There, at one mean-value k-point, away from Γ, VASP relaxed eight defect structures with PBEsol, and then, with r²SCAN+rVV10, the best at each charge that the defect held. A relaxation stops, often at its first step in the second functional, once it is predicted to gain under 4 meV more in the first or 8 meV in the second, and that gain is counted. One that runs out of steps may have up to 50 meV left. The size correction (after Kumagai and Oba) uses a static permittivity of 14.9, from our DFT code's perturbation theory with r²SCAN. That functional gives this crystal a direct gap of only 0.15 eV, so the permittivity is a rough one, from a coarse k-mesh that avoids the points of high symmetry.", "VASP then relaxed the perfect cell and two of the defect's structures in HSE06, on the same lattice but without dispersion forces. The perfect cell's atoms hardly moved. The valence-band top is the perfect cell's highest level, moved by r²SCAN's step from its k-point to the true top, and the gap of 0.4 eV is HSE06's by our DFT code.", "With r²SCAN+rVV10, VASP also relaxed the states that are stable or nearly so in a larger supercell, of 128 atoms whose images lie 17.2 Å apart, and corrected them likewise. That changed their energies by −0.06 eV at −1. HSE06 wasn't run in that cell, and its energies at those charges are given the same changes.", "As the Fermi level rises through the gap, the defect's charge goes from 0 to −1. (0/−1) is shallow: no deeper state of its hole was found, and a hydrogen-like model with a calculated band mass of 0.37 free-electron masses binds it by roughly 0.023 eV. No positive state was found to be stable in the gap.", "Counting from the valence-band top, the study from r²SCAN+rVV10's energies, in the same gap, has (0/−1) shallow, about 0.023 eV from the valence-band top by a hydrogen-like model.", "At a charge of −1, it has 4 As at 2.34 Å, where In had 4 As at 2.63 Å.", "In HSE06 some of the charge is in a band at a charge of 0, so that state is left out.", "The defect's own relaxation in HSE06 gained 0.00 eV at −1.", "These further numbers aren't settled. A state at a charge of 0 isn't counted, since some of the charge is in a band. If it is counted, then by HSE06's own states, at 0 and −1, (0/−1) lies 0.07 eV above the valence-band top. The energy of so spread a hole depends on the cell. At its one k-point, the perfect crystal's highest filled level lies 0.09 eV below the valence-band top, and the hole gains up to 0.09 eV by exchange with itself.", "The functionals r²SCAN+rVV10 and HSE06 agree that this defect can turn negative (an acceptor level), and that it is stable at a charge of 0 and −1. A level counts here however deep it is, and needn't dope the crystal. The one level that can be compared is (0/−1): r²SCAN+rVV10 and HSE06 make it shallow by the same hydrogen-like model, and differ by under 1% of the gap. These results aren't independent: the hybrid starts from r²SCAN+rVV10's structures and spins and tries no other charge, and r²SCAN+rVV10 takes HSE06's band edges. The defect wasn't calculated in DD-RSH-CAM.", "Across a series of dopants on In's site in this crystal, r²SCAN+rVV10 and HSE06 only partly agree on the trend of the levels that both give as values. Among 14 dopants, 27 pairs of those levels have the same charges and lie at least 5% of the gap apart in some functional, and both put 20 of these pairs in the same order. That leaves out any level that one of them doesn't settle, on which they may agree less. On whether a dopant can turn positive, negative, both or neither anywhere in the gap, they agree for 20 of the 21 whose stable charges both give. DD-RSH-CAM has too few of those levels to be compared.", "The remaining notes are on the crystal's structure and ground state.", "In r²SCAN+rVV10, a gap as narrow as this crystal's is often half the real one, or less."]}, "run_times": {"this_property": ["Our DFT code, r²SCAN single point, 2 runs (2 atoms): 2 s (6×6×6 k-mesh) and 6 s (9×9×9 k-mesh) on 4 vCPUs (AMD EPYC 9R45).", "Our DFT code, r²SCAN single point with band energies, 4 runs (2 atoms, 7×7×7 k-mesh): from 3 s (bands at 2 k-points) to 5 s (bands at 4 k-points) on 4 vCPUs, summing to 16 s.", "Our DFT code, HSE06 single point with band energies, 2 runs (2 atoms, 7×7×7 k-mesh): 5 s (bands at 1 k-point) and 17 s (bands at 2 k-points) on 16 vCPUs (AMD EPYC).", "Our DFT code, r²SCAN DFPT permittivity and Born charges with their ground state (2 atoms, 5×5×5 k-mesh): 16 s on 4 vCPUs (Intel Xeon Platinum 8488C).", "Our DFT code, r²SCAN DFPT Γ-point phonons with their ground state (2 atoms, 5×5×5 k-mesh): 31 s on 4 vCPUs (Intel Xeon Platinum 8259CL).", "pydefect, finite-size charge corrections, 9 runs: 2 s each on 4 vCPUs, summing to 18 s.", "Its runs, timed or not, include those on the perfect crystal, and the semilocal search for the defect's structures."]}}